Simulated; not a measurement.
{"formula": "BiZnCoO5", "space_group": "P2_1/c", "property": "relaxed structure and formation energy", "method": {"name": "r²SCAN+U (U = 2.3 eV on Co)", "program": "dft", "known_error": "On oxides and halides with a U in our tests, it missed measured formation enthalpies by 0.03 eV per atom and volumes by 1% on average. Its competing phases and elements may have used any of our builds. Put on one zero, their energies agreed within 0.13 meV per atom in nine of ten, but about one magnetic run in fifty ended in another state."}, "notes": ["DFT took every step of the relaxation. No distortion of lower symmetry was looked for, except any that an order of spins or orbitals brings, so the crystal may be unstable against one.", "The values with spin–orbit coupling rest on a further run, with no atom moved and the spins started along c. All the others leave it out. In our tests on four compounds of Pb, formation energies lay 0.12 eV per atom below measured enthalpies on average without the coupling, and 0.03 below with it.", "The hull is built from a list of measured and predicted phases of these elements, in the same method. Most of those were relaxed by a learned potential and then loosely by DFT, which in a few left the potential's cell as it was.", "The energies of the metals with a U, and of O₂, F₂ and Cl₂, each have a shift that is fitted to measured formation enthalpies.", "A label such as O1 counts that element's sites, in the structure's order.", "The formation energy is relative to rhombohedral Bi, hcp Zn, Co's fitted energy and O₂'s fitted energy.", "In our tests on oxides, the gap in r²SCAN with a U missed measured ones by 0.5 eV on average, and was about as often too wide as too narrow.", "r²SCAN+U can choose the wrong magnetic order, or give one to a crystal that really has none."], "caution": "Some of these results are doubtful; see the notes after them.", "structure": {"cell": {"a": 5.097, "b": 10.492, "c": 8.359, "beta": 102.65}, "sites": [["Bi", "4e", 0.0368, 0.0997, 0.1574], ["Zn", "4e", 0.4824, 0.1329, 0.8517], ["Co", "4e", 0.1045, 0.6181, 0.9249], ["O", "4e", 0.113, 0.5597, 0.1326], ["O", "4e", 0.2018, 0.2177, 0.6908], ["O", "4e", 0.2244, 0.0484, 0.9628], ["O", "4e", 0.2755, 0.7188, 0.4692], ["O", "4e", 0.2996, 0.5454, 0.7825]], "relaxed_in": "r²SCAN+U (U = 2.3 eV on Co)", "before_relaxation": {"source": "a calculated one from the Materials Project", "space_group": "P2_1/c", "cell": {"a": 5.331, "b": 10.595, "c": 8.374, "beta": 110.12}, "sites": [["Bi", "4e", 0.0282, 0.1053, 0.1569], ["Zn", "4e", 0.4608, 0.0913, 0.8255], ["Co", "4e", 0.1518, 0.6204, 0.9536], ["O", "4e", 0.1673, 0.5571, 0.1631], ["O", "4e", 0.1713, 0.204, 0.6785], ["O", "4e", 0.2446, 0.0431, 0.9906], ["O", "4e", 0.3039, 0.7182, 0.5047], ["O", "4e", 0.3053, 0.5355, 0.8158]]}}, "values": {"formation_energy_eV_per_atom": -1.141, "energy_above_hull_meV_per_atom": 152, "band_gap_eV": 0.89, "gap_is_direct": false, "least_direct_gap_eV": 0.99, "density_g_per_cm3": 6.29, "volume_Å3_per_atom": 13.63, "magnetic_order": "antiferromagnetic", "kind_of_order_is_decided_in_this_method": false, "net_moment_μB_per_formula_unit": 0.0, "formation_energy_with_spin_orbit_eV_per_atom": -1.083, "band_gap_with_spin_orbit_eV": 0.92, "dimensions_of_bonding": 3, "is_polar": false, "nearest_neighbours_Å": {"Co–O": 1.83, "Zn–O": 1.94, "Bi–O": 2.09}, "neighbours": {"Bi": "6 O at 2.09 to 2.15 Å", "Zn": "5 O (4 at 1.94 to 1.98 and 1 at 2.69 Å) [1 more O at 3.08 Å]", "Co": "5 O at 1.83 to 2.17 Å [CoO₅ trigonal bipyramid]", "O1": "2 Co at 1.83 and 2.17 Å and 1 Bi at 2.10 Å", "O2, O4 and O5": "1 Zn at 1.94 to 1.97 Å, 1 Co at 1.87 to 1.95 Å and 1 Bi at 2.09 to 2.14 Å", "O3": "2 Zn at 1.98 and 2.69 Å and 2 Bi at 2.13 and 2.15 Å"}, "shortest_distances_of_other_pairs_Å": {"Co–Co": 3.07, "Bi–Co": 3.09, "Bi–Bi": 3.32, "Zn–Co": 3.36, "Bi–Zn": 3.39, "Zn–Zn": 3.71}, "lowest_mixture_of_other_formulas": [{"formula": "ZnCo2O4", "space_group": "Fd-3m", "share_of_atoms": 0.438, "formation_energy_eV_per_atom": -1.439, "structure_is_from": "the Materials Project"}, {"formula": "BiO2", "space_group": "C2/c", "share_of_atoms": 0.375, "formation_energy_eV_per_atom": -1.199, "structure_is_from": "the Materials Project"}, {"formula": "ZnO", "space_group": "P6_3mc", "share_of_atoms": 0.125, "formation_energy_eV_per_atom": -1.71, "structure_is_from": "the Materials Project"}, {"formula": "O2", "share_of_atoms": 0.062}], "energy_above_that_mixture_meV_per_atom": 152}, "notes_on_the_results": {"notes": ["The crystal's relaxation moved far from the starting structure.", "Through its 6 O, Bi shares edges with 1 Bi, 2 Zn and 2 Co, and corners with 3 Zn and 1 Co. Through its 5 O, Zn shares edges with 2 Bi and 1 Zn, and corners with 3 Bi and 3 Co. Through its 5 O, Co shares edges with 2 Bi and 1 Co, and corners with 1 Bi and 3 Zn.", "No other structure of this formula was found to lie lower.", "Occupations of the d shells' natural orbitals, out of 1 for each spin, with U = 2.3 eV on Co: Co, majority 1.00 × 2, 0.99 × 3 and minority 0.97, 0.35, 0.26, 0.20, 0.16.", "The electrons with a U may settle in several states, and this is the lowest that a search found in this cell.", "The band gap is indirect, from a point near k = (0.33, 0.5, −0.23) to Γ. The least direct gap lies at Γ. Here k is in the reciprocal axes of the conventional cell."]}, "run_times": {"relaxation_and_ground_state": ["The learned potential PET-OMat, first guess at the structure, which DFT may not use (32 atoms): 9 s on 4 vCPUs (Intel Xeon).", "r²SCAN+U single point, 62 runs: from 10 s (32 atoms, 48 k-points, light settings) to 1.8 min (32 atoms, 96 k-points, spin-polarised) on 16 vCPUs, summing to 33 min.", "r²SCAN+U single point, 2 runs (32 atoms, 12 k-points, spin-polarised, light settings): 27 to 29 s each on 4 vCPUs (AMD EPYC).", "r²SCAN+U search for the lowest filling of the orbitals, 4 runs (32 atoms, 6 k-points, spin-polarised, light settings): 52 s to 8.2 min each on 4 vCPUs (AMD EPYC), summing to 14 min.", "r²SCAN+U search for the lowest filling of the orbitals (64 atoms, 4 k-points, spin-polarised, light settings): 31 s on 16 vCPUs (AMD EPYC).", "r²SCAN+U relaxation, 9 runs (32 atoms): from 17 s (24 k-points, spin-polarised, 2 steps) to 96 s (108 k-points, spin-polarised, 8 steps) on 16 vCPUs, summing to 9.2 min.", "r²SCAN+U single point with band energies, 3 runs (32 atoms, spin-polarised): from 32 s (36 k-points, bands at 15 k-points) to 2.9 min (108 k-points, bands at 124 k-points) on 16 vCPUs, summing to 4.5 min.", "r²SCAN+U+SOC single point with band energies (32 atoms, 36 k-points, bands at 15 k-points): 92 s on 16 vCPUs (AMD EPYC).", "Together these used 14 vCPU-hours."]}}